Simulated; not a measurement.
{"material": "amorphous Ti₃₆Ta₂₆Y₂₀Zr₁₈ oxide", "nominal_atomic_percent": {"O": 67.0, "Ta": 8.58, "Ti": 11.88, "Y": 6.6, "Zr": 5.94}, "how_its_cells_were_made": "The learned potential PET-MAD-S 1.6 cooled 6 melts of about 101 atoms (starting temperature 3600 to 4500 K) at 80 to 98 K/ps, with its pressure corrected to DFT's, to 45% of their starting temperature, and then to 300 K in a few ps. VASP, in r²SCAN+rVV10 without spin, then relaxed each glass's atoms and volume at 0 K. Springs kept the hot anions from pairing. So fast a quench leaves more disorder than a real glass has, and the composition may really crystallise or unmix.", "cell": "Number 2 of 6. One cell's values scatter about the glass's.", "atoms_in_the_cell": {"O": 65, "Ta": 8, "Ti": 12, "Y": 6, "Zr": 6}, "structure": {"method": "A learned potential's quench, last relaxed in r²SCAN+rVV10 by our DFT code.", "cubic_cell_side_angstrom": 10.473, "positions_angstrom": {"O": [[7.46, 5.36, 0.74], [3.06, 3.06, 7.91], [10.25, 10.4, 1.71], [7.68, 7.26, 5.54], [5.57, 3.28, 2.89], [5.51, 6.8, 7.7], [1.62, 1.63, 6.11], [1.32, 5.36, 1.12], [0.11, 1.39, 3.9], [3.82, 5.71, 0.56], [8.73, 3.76, 5.23], [5.62, 4.92, 9.48], [0.92, 7.76, 2.05], [0.24, 4.16, 3.46], [8.98, 8.43, 7.56], [9.63, 5.9, 6.82], [8.26, 2.15, 2.9], [1.05, 2.23, 9.22], [4.09, 3.0, 0.66], [9.91, 6.49, 4.28], [0.98, 4.8, 8.44], [6.01, 5.03, 5.11], [6.69, 9.23, 7.44], [1.31, 4.41, 6.05], [5.3, 5.82, 2.79], [5.12, 0.68, 0.94], [7.96, 8.9, 9.94], [7.84, 5.09, 3.26], [6.85, 2.23, 5.29], [5.08, 0.63, 3.5], [4.15, 2.99, 5.51], [5.2, 1.48, 7.6], [5.44, 7.99, 4.3], [3.33, 5.51, 8.56], [0.74, 2.53, 1.19], [1.41, 7.07, 5.75], [2.02, 9.57, 4.17], [2.95, 3.38, 3.09], [9.86, 9.56, 4.55], [7.64, 10.44, 1.65], [0.92, 9.44, 6.64], [7.6, 7.63, 2.25], [3.49, 8.56, 2.04], [2.89, 0.38, 8.18], [7.85, 6.33, 8.77], [4.02, 10.33, 5.8], [0.8, 7.26, 8.34], [2.52, 1.08, 2.51], [6.85, 3.02, 0.29], [6.7, 0.49, 9.33], [10.41, 10.07, 8.98], [9.85, 2.77, 7.25], [2.84, 6.25, 3.46], [8.92, 1.19, 9.97], [7.49, 10.01, 4.03], [5.74, 7.39, 0.19], [8.21, 0.76, 6.98], [9.57, 6.85, 0.1], [9.29, 4.34, 9.58], [4.48, 9.06, 9.29], [3.61, 5.72, 5.97], [7.13, 3.66, 7.76], [2.6, 7.66, 10.17], [1.9, 10.33, 0.1], [3.12, 7.81, 7.58]], "Ta": [[8.94, 0.33, 3.13], [4.3, 7.05, 9.31], [4.26, 1.84, 2.35], [8.45, 10.08, 8.54], [3.56, 1.52, 6.6], [9.86, 6.01, 8.8], [2.56, 6.78, 1.67], [7.63, 7.29, 0.4]], "Ti": [[7.46, 4.32, 9.5], [2.04, 6.06, 7.19], [8.12, 2.62, 6.65], [7.35, 3.4, 3.88], [0.91, 0.06, 5.2], [7.16, 7.5, 7.28], [1.11, 3.03, 7.44], [0.35, 1.01, 10.34], [7.29, 1.23, 0.39], [6.65, 6.43, 4.07], [1.16, 2.66, 2.9], [10.22, 4.9, 5.18]], "Y": [[9.89, 5.88, 2.17], [3.4, 8.09, 5.27], [5.78, 9.26, 2.47], [2.32, 3.98, 10.16], [4.94, 4.44, 7.33], [6.26, 0.1, 5.7]], "Zr": [[4.05, 4.73, 4.22], [1.86, 9.1, 8.71], [4.59, 0.46, 9.36], [5.49, 4.62, 1.11], [10.02, 7.88, 5.86], [1.74, 9.65, 2.08]]}}, "density": {"method": "The volume that VASP's r²SCAN+rVV10 gave after the learned potential's quench.", "known_error": "It was 4% from the measured density (root mean square) in 45 oxide glasses and dense films.", "g_per_cm3": 5.99}, "thermal_conductivity": {"method": "Calculated by the harmonic theory of Allen and Feldman, in r²SCAN+rVV10 without spin, by our plane-wave PAW DFT code. That relaxed the cell's atoms again at its volume, to 0.003 eV/Å, and found its force constants by perturbation theory, at 500 eV and Γ. They were interpolated to 4×4×4 wavevectors, with the long-ranged forces of the Born charges. A mode's diffusivity sums its couplings to the others by the heat flux, and we gave that sum's delta function a Gaussian's standard deviation of 1.2 meV, which is four spacings of the lower half of the modes. The modes have Bose–Einstein statistics, and the structure is frozen at every temperature. Anharmonicity, the long free paths of sound waves, any electrons' heat and a film's interfaces are left out.", "known_error": "It usually reads low, and it failed its check on films. For about 55 bulk oxide glasses at room temperature, it gave a median 0.8 of the measured value, and 0.65 to 1.1 for eight in ten. About a quarter of those were measured as diffusivities, which we multiplied by our own heat capacities. For 19 oxide and nitride films the median was 0.8 too, but that range was 0.5 to 1.6, and it predicted the changes between one laboratory's films no better than assuming none. In–Zn and In–Ga–Zn oxides read 0.45 to 0.75, and no oxide of Hf or Zr could be checked. Other temperatures are nearly unchecked, and the cold values can be much lower still, as Si₃N₄'s was at 100 K.", "at_300_k_w_per_m_k": 1.01, "along_x_y_and_z_at_300_k_w_per_m_k": [1.0, 1.03, 1.0], "by_temperature_w_per_m_k": {"100 K": 0.458, "150 K": 0.667, "200 K": 0.821, "250 K": 0.932, "300 K": 1.01, "400 K": 1.11, "500 K": 1.16, "600 K": 1.2}}, "dielectric_response": {"method": "Perturbation theory in r²SCAN+rVV10 by our DFT code, on a shifted 2×2×2 mesh, with the ions' part from the harmonic modes at Γ. One soft mode can dominate that part in a cell.", "known_error": "These weren't themselves checked against measurements. In 356 oxide cells both constants were a median 2% above those of a method in VASP, whose static constant erred by about 25% against measured oxides. That one was 1.6 to 1.8 times too high for five of nine films with much La or Zr, and only 0.4 to 0.6 of the four highest measured constants, those of Nb₂O₅, SrTa₂O₆, LaLuO₃ and a bismuth borate.", "electronic_dielectric_constant": 5.02, "static_dielectric_constant": 27.2, "mean_born_charges_e": {"O": -2.6, "Ta": 6.26, "Ti": 5.1, "Y": 4.23, "Zr": 5.42}}, "run_times": ["r²SCAN+rVV10 relaxation, perturbation theory with a field and Allen–Feldman sums in our DFT code (97 atoms): 474 s on 16 vCPUs (AMD EPYC)."]}